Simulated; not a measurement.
{"material": "WB₂ on AlGaN₂(000-1)", "family": "contacts to nitride semiconductors", "design": {"semiconductor": "AlGaN2", "face": "(000-1)", "contact": "WB2"}, "name": "WB₂ on AlGaN₂(000-1)", "semiconductor": "AlGaN2", "semiconductor_face": "(000-1)", "contact": "WB2", "contact_structure": "relaxed from COD 1510852", "contact_space_group": "P6_3/mmc", "spin": "none, so any magnetic order is left out", "terminating_element": null, "segregated_element": null, "method": "Periodic cells of alternating semiconductor and contact, each with two interfaces and its own orientation of the contact, which takes the strain. The learned potential PET-MAD chose each cell's endings and arrangement. Our DFT code then relaxed all but the semiconductor's middle in r²SCAN (PAW, 480 eV). A barrier joins r²SCAN's Fermi level to the bulk's HSE06 band edges through the electrostatic potential in that middle, with spin–orbit coupling in the valence edge. It is the named face's, and the interface energy is the mean of that face's and the opposite one's. The interface energy is against the bulk semiconductor and the strained contact, whose strain energy is the learned potential's, at the chemical potentials given, which are in the middle of any range that is left free, and against the pure element for any added atoms. That with no reservoir has each cell at the potentials that favour it least, of those that the two crystals allow with the difference between the two mixed elements held as given. A relaxation has settled once its forces are under 0.12 eV/Å and the next step promises under 0.03 eV, or once they are under 0.35 eV/Å and two steps have gained under 0.03 eV.", "check_against_measurements": {"summary": "This method failed its comparison with measurements on such contacts. Against published electron barriers of 13 contacts on GaN and AlN, it was 1.16 eV off (root mean square), though studies of n-type and p-type layers differ by more than that among themselves. Within one study, the difference between two contacts was 1.00 eV off, which is worse than the 0.42 eV of predicting none. AlGaN₂, BN, most compounds and interface energies are unchecked. That comparison came before the search was made to favour stoichiometric faces, and a rerun of most of its cases was still worse than predicting none. The calculated gaps of GaN and AlN are 3.15 and 5.61 eV, against a measured 3.43 (Liu et al., MRS Proceedings) and 6.02 (Physical Review B 82, 075208, 2010). So these values are this method's, and aren't known to be a real contact's.", "properties": {}}, "notes": ["with one cell, the barrier is that of the arrangement found, and another search could give a different one", "across this face the ordered alloy is a stack of pure planes, and each face is tried with only three of its four endings, so which parent compound's layer the contact meets, and a surplus of up to a plane, needn't be a preference", "on this polar face the barrier is rough, as the potential's slope in the semiconductor's middle is followed in a straight line to the face", "every interface is clean and at 0 K; the search lets the outer 3 to 4 Å of each crystal mix, which for a reactive metal can take up most or all of the contact, as that may be only 11 Å thick", "the search is short and can miss the lowest arrangement, and the barriers have no image lowering or band bending", "the k-mesh is shifted to leave out the zone's centre, so states at a band's very edge aren't sampled; a negative barrier means that the Fermi level lies in the band, and its size is rough", "VASP supplied the band edges' small steps from the k-mesh to the true extrema, and the spin–orbit shift", "the two mixed elements' chemical potentials differ as the energies of formation of AlN and GaN do, or as nearly as the contact allows", "in choosing the cells, any more or less N than a stoichiometric face has was priced at whichever end of the semiconductor's range of chemical potentials favours it least", "AlGaN₂ is an ordered crystal, which stands for the alloy with equal parts", "the search could add or remove outer atoms, so the element that meets the contact needn't be the one that usually ends this face"], "caution": "Some of these results are doubtful; see the notes after them.", "electron_barrier_eV": 0.74, "hole_barrier_eV": 3.45, "hse06_band_gap_eV": 4.18, "interface_energy_J_per_m2": 1.23, "interface_energy_with_no_reservoir_J_per_m2": 2.07, "values_are": "means over the cells", "cells_without_a_result": 0, "barrier_standard_error_eV": 0.27, "barrier_standard_error_is": "from the 0.27 eV by which such a contact's cells usually scatter", "chemical_potentials_against_the_elements_eV": {"Al": -2.6, "Ga": -0.65, "N": -0.65, "W": -0.5, "B": -0.25}, "cells": [{"contact_face": "(0001)", "contact_strains_percent": [4.5, 4.5], "area_angstrom2": 25.7, "formula": "Al12B27Ga12N27W15", "electron_barrier_eV": 0.74, "hole_barrier_eV": 3.45, "interface_energy_J_per_m2": 1.23, "rough_electron_barrier_at_the_opposite_face_eV": 2.68, "k_mesh": [6, 6, 1], "largest_force_eV_per_angstrom": 0.106, "relaxation_settled": true, "thickest_mixed_layer_angstrom": 0.0, "contact_atoms": 42, "contact_atoms_over_3.6_angstrom_from_the_semiconductors": 30, "structure_from_the_learned_potential": {"lattice_angstrom": [[4.718, 2.724, 0.0], [-4.718, 2.724, 0.0], [-3.144, 0.005, 38.119]], "species": ["B", "B", "B", "B", "B", "B", "W", "W", "W", "N", "N", "N", "Ga", "Ga", "Ga", "N", "N", "N", "Al", "Al", "Al", "N", "N", "N", "Ga", "Ga", "Ga", "N", "N", "N", "Al", "Al", "Al", "N", "N", "N", "Ga", "Ga", "Ga", "N", "N", "N", "Al", "Al", "Al", "N", "N", "N", "Ga", "Ga", "Ga", "N", "N", "N", "Al", "Al", "Al", "N", "N", "N", "B", "B", "B", "W", "W", "W", "B", "B", "B", "B", "B", "B", "W", "W", "W", "B", "B", "B", "B", "B", "B", "W", "W", "W", "B", "B", "B", "B", "B", "B", "W", "W", "W"], "cartesian_positions_angstrom": [[-0.006, 1.806, -13.195], [1.567, 4.53, -13.195], [-1.578, 4.53, -13.195], [-3.151, 3.621, -12.554], [-0.006, 3.621, -12.554], [3.139, 3.621, -12.554], [1.567, 4.534, -10.994], [-0.005, 1.81, -10.994], [3.14, 1.81, -10.994], [3.142, 3.631, -9.859], [-0.004, 3.631, -9.859], [1.569, 0.907, -9.859], [-1.572, 0.907, -7.927], [1.574, 0.906, -7.927], [0.001, 3.63, -7.927], [1.574, 2.723, -7.278], [-1.572, 2.723, -7.278], [0.0, -0.001, -7.278], [-1.571, 2.723, -5.379], [0.001, -0.001, -5.379], [1.574, 2.723, -5.379], [-3.145, 3.63, -4.808], [-1.573, 0.907, -4.808], [0.001, 3.631, -4.808], [-3.145, 3.632, -2.846], [-1.573, 0.908, -2.846], [0.0, 3.632, -2.846], [-1.573, 2.724, -2.178], [0.0, 0.0, -2.178], [1.573, 2.724, -2.178], [-1.573, 2.724, -0.286], [0.0, 0.0, -0.286], [1.573, 2.724, -0.286], [-3.145, 3.632, 0.286], [-1.573, 0.908, 0.286], [0.0, 3.632, 0.286], [-3.145, 3.632, 2.252], [-1.573, 0.908, 2.252], [0.0, 3.632, 2.252], [-1.573, 2.724, 2.919], [0.0, 0.0, 2.919], [1.573, 2.724, 2.919], [-1.572, 2.725, 4.798], [0.001, 0.001, 4.798], [1.574, 2.725, 4.798], [-3.145, 3.632, 5.398], [-1.572, 0.908, 5.398], [0.0, 3.632, 5.398], [-0.0, 3.634, 7.338], [-1.573, 0.91, 7.338], [1.572, 0.91, 7.338], [1.572, 2.726, 8.039], [-1.574, 2.726, 8.039], [-0.001, 0.002, 8.039], [1.573, 2.726, 9.906], [0.001, 0.002, 9.907], [-1.572, 2.726, 9.907], [0.001, 3.632, 10.483], [-3.145, 3.632, 10.483], [-1.572, 0.908, 10.483], [0.004, 3.643, 11.977], [1.573, 0.92, 11.977], [-1.572, 0.917, 11.977], [0.003, 1.806, 13.492], [1.576, 4.529, 13.492], [-1.57, 4.53, 13.492], [1.575, 2.72, 14.966], [0.002, 5.444, 14.966], [-1.571, 2.72, 14.966], [-3.144, 3.627, 14.986], [0.002, 3.627, 14.986], [3.147, 3.627, 14.986], [0.002, 1.814, 16.508], [1.574, 4.538, 16.508], [-1.571, 4.538, 16.508], [-3.145, 3.628, 18.072], [3.146, 3.628, 18.072], [0.0, 3.628, 18.072], [-0.0, 1.811, 18.728], [1.572, 4.535, 18.728], [-1.573, 4.535, 18.728], [-3.146, 3.627, 20.293], [3.145, 3.627, 20.293], [-0.001, 3.627, 20.293], [1.572, 2.72, 21.825], [-1.574, 2.72, 21.825], [-0.001, 5.444, 21.825], [-0.001, 1.813, 21.819], [1.572, 4.537, 21.819], [-1.574, 4.537, 21.819], [-3.147, 3.628, 23.343], [3.144, 3.628, 23.343], [-0.002, 3.628, 23.343]]}, "structure_relaxed_in_r2scan": {"lattice_angstrom": [[4.718, 2.724, 0.0], [-4.718, 2.724, 0.0], [-3.142, 0.003, 38.113]], "species": ["B", "B", "B", "B", "B", "B", "W", "W", "W", "N", "N", "N", "Ga", "Ga", "Ga", "N", "N", "N", "Al", "Al", "Al", "N", "N", "N", "Ga", "Ga", "Ga", "N", "N", "N", "Al", "Al", "Al", "N", "N", "N", "Ga", "Ga", "Ga", "N", "N", "N", "Al", "Al", "Al", "N", "N", "N", "Ga", "Ga", "Ga", "N", "N", "N", "Al", "Al", "Al", "N", "N", "N", "B", "B", "B", "W", "W", "W", "B", "B", "B", "B", "B", "B", "W", "W", "W", "B", "B", "B", "B", "B", "B", "W", "W", "W", "B", "B", "B", "B", "B", "B", "W", "W", "W"], "cartesian_positions_angstrom": [[-0.002, 1.81, -13.189], [1.57, 4.534, -13.189], [-1.575, 4.534, -13.189], [-3.148, 3.624, -12.58], [-0.002, 3.624, -12.58], [3.143, 3.624, -12.58], [1.571, 4.533, -11.007], [-0.002, 1.809, -11.007], [3.143, 1.809, -11.007], [3.144, 3.629, -9.863], [-0.002, 3.629, -9.863], [1.571, 0.905, -9.863], [-1.574, 0.907, -7.934], [1.572, 0.907, -7.934], [-0.001, 3.631, -7.934], [1.572, 2.723, -7.272], [-1.574, 2.723, -7.272], [-0.001, -0.001, -7.272], [-1.573, 2.724, -5.385], [-0.001, -0.0, -5.385], [1.572, 2.723, -5.385], [-3.146, 3.631, -4.8], [-1.574, 0.908, -4.8], [-0.0, 3.632, -4.8], [-3.145, 3.632, -2.846], [-1.573, 0.908, -2.846], [0.0, 3.632, -2.846], [-1.573, 2.724, -2.178], [0.0, 0.0, -2.178], [1.573, 2.724, -2.178], [-1.573, 2.724, -0.286], [0.0, 0.0, -0.286], [1.573, 2.724, -0.286], [-3.145, 3.632, 0.286], [-1.573, 0.908, 0.286], [0.0, 3.632, 0.286], [-3.145, 3.632, 2.252], [-1.573, 0.908, 2.252], [0.0, 3.632, 2.252], [-1.573, 2.724, 2.919], [0.0, 0.0, 2.919], [1.573, 2.724, 2.919], [-1.572, 2.726, 4.804], [0.0, 0.002, 4.804], [1.573, 2.725, 4.804], [-3.145, 3.634, 5.393], [-1.572, 0.91, 5.393], [0.0, 3.634, 5.393], [0.001, 3.635, 7.343], [-1.572, 0.911, 7.343], [1.574, 0.911, 7.343], [1.574, 2.727, 8.024], [-1.572, 2.727, 8.024], [0.001, 0.003, 8.024], [1.574, 2.729, 9.907], [0.001, 0.005, 9.907], [-1.572, 2.729, 9.907], [0.001, 3.637, 10.47], [-3.144, 3.637, 10.47], [-1.572, 0.913, 10.47], [0.002, 3.643, 11.955], [1.573, 0.919, 11.955], [-1.572, 0.918, 11.955], [0.002, 1.809, 13.489], [1.574, 4.533, 13.489], [-1.571, 4.533, 13.489], [1.574, 2.718, 14.946], [0.001, 5.442, 14.946], [-1.571, 2.718, 14.946], [-3.144, 3.625, 14.996], [0.001, 3.625, 14.996], [3.147, 3.625, 14.996], [0.001, 1.811, 16.513], [1.574, 4.535, 16.513], [-1.572, 4.535, 16.513], [-3.144, 3.628, 18.07], [3.146, 3.628, 18.07], [0.001, 3.628, 18.07], [0.001, 1.813, 18.734], [1.574, 4.537, 18.734], [-1.572, 4.537, 18.734], [-3.144, 3.626, 20.283], [3.146, 3.626, 20.283], [0.001, 3.626, 20.283], [1.574, 2.721, 21.807], [-1.572, 2.721, 21.807], [0.001, 5.445, 21.807], [0.001, 1.814, 21.822], [1.574, 4.538, 21.822], [-1.572, 4.538, 21.822], [-3.144, 3.63, 23.322], [3.146, 3.63, 23.322], [0.001, 3.63, 23.322]]}}], "notes_on_the_results": {"notes": ["in cell 1 the two interfaces together hold much more N than the semiconductor's formula gives, as the search could add and remove atoms; a real contact with less N to draw on could have another barrier", "the search could add or remove atoms at the chemical potentials given, as if from a reservoir, and the interface energy includes what that gained; had the two crystals been their only source, with pure elements left over or the alloy's proportions shifted, the same cells would give 2.07 J/m², or less if those elements reacted in turn"]}, "run_times": ["structure search with the learned potential PET-MAD, 2 runs (93 to 280 atoms): 852 to 1,257 s each on 16 vCPUs (AMD EPYC, Intel Xeon).", "r²SCAN relaxation in our DFT code (93 atoms): 175 s on 16 vCPUs (Intel Xeon).", "r²SCAN single point in our DFT code (93 atoms): 368 s on 16 vCPUs (Intel Xeon)."]}